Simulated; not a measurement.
{"step": "Ir(MeCp)(cod)* → Ir(cod)* + (MeCp)*", "covered_by": "CO*, 9 in the cell, or 5.6 a nm²", "abbreviations": {"MeCp": "methylcyclopentadienyl, C6H7", "cod": "1,5-cyclooctadiene, C8H12"}, "face": "Ir(111)", "about": "Part of a network of reactions for the thermal atomic layer deposition of Ir on itself. The slab was cut from the crystal at rev-vdW-DF2's lattice (a = 3.859 Å), and is 11.1 Å thick, with its lowest 67% of atoms held. In rev-vdW-DF2's tests of this slab with Cl, CO and an adatom, a finer k-mesh than the energies' moved an energy of adsorption by up to 0.02 eV (1.0%), a wider cell (where the site was the same) by 0.05 eV (2.3%), and more held layers by 0.06 eV (2.9%), where the percentages are of those energies' mean size.", "method": "Plane-wave PAW DFT in our DFT code. rev-vdW-DF2 made the structures and vibrations, from starts that learned potentials proposed, and r²SCAN+rVV10, optB88-vdW and RPBE are single points on those structures. optB88-vdW is close kin to rev-vdW-DF2, so their agreement shows little. RPBE has no dispersion, so it binds large fragments too weakly, to the slab and to each other. A star marks what is adsorbed. Energies are electronic, with no zero-point energy unless they say so. PET-MAD ran with D3 dispersion. The slab is Ir150, with its lowest 100 atoms held, in a cell of 1.61 nm² by 32.5 Å, with a dipole correction. Its k-mesh is 2×2 shifted for structures and 3×3 shifted for energies, which are extrapolated from a Gaussian smearing of 0.2 eV. Each energy had a search for lower electronic states. rev-vdW-DF2's also tested for a magnet, and the other methods have spin only where it found one. In a bond or a structure the slab's atoms are marked (s) and the layer's (l), and z is from the slab's highest atom under the layer alone. Atoms count as bonded within 1.22 times the sum of their covalent radii plus 0.1 Å, and hollows of different stacking aren't told apart. Wavenumbers are with the slab held still, so by the reduced mass the stretch of a bond to one of its atoms is too low, by up to about half where that atom is much the lighter. The layer is held still too, so the stretch of a heavy atom's bond to one of its light atoms can be several times too low. The layer's copies are spectators, and whatever the equation names is added to them. Every structure has that same count, which stay whole on the slab but are arranged anew, and its energy is taken against the layer alone, as its own search arranged it, which needn't be the lowest way. What is added can squeeze the spectators into the rest of a small cell, which can cost more than on a wide face at this coverage. Only a metal atom that is added, bare or in a complex, may bond to spectators, and not if one of its ligands is their like. Any other bond to one counts as another species, and so as another step. Whether such a layer would form, or last at a process's temperature, isn't tested here. Each reactant and product is at its lowest found, in a cell of its own with the whole layer. But Ir(MeCp)(cod)* was sought by landing the free molecule, so a lower form may lie behind a barrier. A path may pass through such a form, and the values still count from the given one.", "the_layer_alone_in_rev-vdW-DF2": {"copies_by_their_bonds": {"C to 1 Ir": 9}}, "search": "The learned potential PET-MAD began 32 scans, tried tops in 64 further arrangements of the spectators, and refined the lowest. DFT tried 4 of its lowest paths, and a lower one may exist. Moves between sites, of the spectators too, are taken to be faster than the step.", "known_errors": ["Against 15 barriers of small molecules on Ru, Rh, Ir and NiAl, derived from measurements (three are those of functionals that match molecular beams, one of them RPBE), the mean absolute error was 0.41 eV (46% of the mean size) in rev-vdW-DF2, 0.50 (55%) in r²SCAN+rVV10, 0.35 (39%) in optB88-vdW and 0.16 (18%) in RPBE. On average rev-vdW-DF2 put the 7 from the gas 0.56 eV (77%) too low, the 5 splittings on the surface 0.29 eV (31%) too low and the 3 recombinations 0.28 eV (22%) too high. In rev-vdW-DF2, 29 differences between them of over 0.2 eV (0.87 on average) were 58% off, and 86% had the right sign. So rev-vdW-DF2 missed our pass mark (0.2 eV and 25%, with differences under 50% off and 85% right in sign). RPBE met it. Trends between faces are barely tested. No measured case had a halogen, a precursor or a large ligand, or was on Mo or a silicide.", "In all 26 whole reactions that were checked against tabulated enthalpies (of metal halides, carbonyls and RuO₄), all four methods put the way from the gaseous precursor to the film too far uphill, by a mean 1.6 to 1.9 eV a molecule (47% to 57% of the mean size). Their spread doesn't show this error, and how it's shared among the steps is unknown.", "That check is of clean faces. Among spectators only two values were checked, water's binding among O on Ru and CO's barrier to burning among O on Rh (with 0.44 of a layer, against the measured 0.5), and the mean absolute error was 0.18 eV (20% of the mean size) in rev-vdW-DF2, 0.33 (37%) in r²SCAN+rVV10, 0.18 (21%) in optB88-vdW and 0.27 (30%) in RPBE. These are too few for a pass.", "A lower arrangement may exist. A fragment that is no step's reactant has seldom had such a start.", "Of 161 random states and tops on covered faces, a search twice as long from another seed found one lower by over 0.1 eV for 29 (18%), by 1.12 eV at most, and only a higher one for 25. It found one for 1 of the 2 that had none.", "In 14 random cases with no spin in the narrower cells, VASP's r²SCAN+rVV10 gave the saddles' heights over their two ends within 0.008 eV of this program's on average (1.0% of their mean size), and 0.04 eV at worst."], "outcome": "The top is a saddle that was converged on DFT's forces, with a negative curvature along its mode. DFT relaxations from its two sides gave the structures before and after it. Those could stop at 0.05 eV/Å, so either may be a shelf and no true minimum. It's the highest point of a path of several stages, not all of which DFT followed. The reactants are still whole on both sides of this saddle, so it only changes how they're bound. A further search went on from there towards the products, and its top lies 0.37 eV lower in rev-vdW-DF2, though that is no converged saddle.", "top_above_the_reactants_eV": {"covered": {"r²SCAN+rVV10": 1.24, "optB88-vdW": 1.2, "RPBE": 1.91}, "clean": {"r²SCAN+rVV10": 0.91, "optB88-vdW": 0.83, "RPBE": 1.23}}, "top_above_the_free_molecule_eV": {"covered": {"r²SCAN+rVV10": -0.19, "RPBE": 2.82, "signs": "differ"}, "clean": {"r²SCAN+rVV10": -0.73, "optB88-vdW": -0.53, "RPBE": 1.68}}, "rise_of_the_top_from_the_clean_face_eV": {"RPBE": 1.14, "signs": "agree"}, "rates": {"about": "By transition-state theory, at kT/h over the highest in free energy of the top and the two sides, with no tunnelling, diffusion or count of equivalent paths. Where two fragments meet, a constant is per site, and is to be multiplied by both coverages. The adsorbate's atoms vibrate harmonically on a rigid slab, with imaginary modes and those under 50 cm⁻¹ raised to that, which understates the entropy of what is loosely bound. They leave out the layer's own vibrations and the entropy of its arrangements. The products apart have no energy here, so no rise to them is counted.", "°C": [200, 300, 400], "forward": {"rev-vdW-DF2_zero_point_change_to_the_top_eV": -0.06, "rev-vdW-DF2_prefactor_over_the_top_at_300_°C_per_s": "2.0e+12", "log10_rate_constant_per_s": {"rev-vdW-DF2": [-0.6, 1.7, 3.3], "r²SCAN+rVV10": [-0.3, 1.9, 3.5], "optB88-vdW": [0.2, 2.4, 3.9], "RPBE": [-7.4, -3.9, -1.5], "range": [7.6, 6.3, 5.4], "range_without_RPBE": [0.8, 0.7, 0.6]}}, "from_the_gas": {"about": "Of an ideal gas that is trapped at every collision, and then either leaves or takes this step, on 15 sites a nm². It assumes a free way to where the path begins, which may be a ready hole in the layer, so the real chance may be orders of magnitude lower.", "collisions_per_site_and_s_at_10_Pa": [4100.0, 3800.0, 3500.0], "log10_chance_per_collision_if_the_way_in_is_free": {"rev-vdW-DF2": [-8.2, -7.8, -7.5], "r²SCAN+rVV10": [-4.4, -4.7, -4.8], "optB88-vdW": [-4.8, -5.0, -5.1], "RPBE": [-36.5, -31.1, -27.4], "range": [32.1, 26.4, 22.6], "range_without_RPBE": [3.8, 3.1, 2.7]}}}, "in_rev-vdW-DF2": {"apart": {"Ir(MeCp)(cod)*": "C to 1 Ir", "(MeCp)*": "C to 1 Ir (×5)"}, "along_the_path": {"before": {"eV_against_the_top_on_the_structures_mesh": -1.04, "parting_Ir1–C7_Å": 2.21, "bonded": "it lies clear of the slab"}, "top": {"eV_against_the_top_on_the_structures_mesh": 0.0, "parting_Ir1–C7_Å": 2.16, "bonded": "C to 1 Ir"}, "after": {"eV_against_the_top_on_the_structures_mesh": -0.52, "parting_Ir1–C7_Å": 2.27, "bonded": "Ir to 1 Ir; C to 1 Ir"}}, "at_the_top": {"bonds_to_the_slab_Å": {"C9–Ir(s)": [2.17]}, "own_bonds_Å": {"C2–C6": 1.49, "Ir1–C7": 2.16, "C6–C7": 1.41, "C7–C9": 1.5, "C9–C11": 1.48, "C6–C13": 1.46, "C11–C13": 1.36, "Ir1–C15": 2.09, "Ir1–C17": 2.1, "C15–C17": 1.45, "C17–C19": 1.52, "C19–C22": 1.54, "Ir1–C25": 2.14, "C22–C25": 1.51, "Ir1–C27": 2.16, "C25–C27": 1.41, "C27–C29": 1.52, "C15–C32": 1.51, "C29–C32": 1.53}, "bader_charge_e": 0.51, "bader_charges_e": {"Ir1": 0.46, "C2": 0.03, "C6": -0.04, "C7": -0.17, "C11": -0.02, "C13": -0.03, "C15": -0.06, "C17": -0.06, "C19": 0.05, "C22": 0.05, "C25": -0.09, "C27": -0.1, "C29": 0.05, "C32": 0.05}, "work_function_eV": {"the_layer_alone": 6.1, "with_it": 4.66}, "wavenumbers_cm-1": "31i 40 52 69 74 75 101 129 156 172 187 188 190 225 248 272 284 330 339 372 387 408 481 491 526 557 569 602 612 671 692 710 746 775 790 794 811 812 816 866 883 891 897 910 946 955 961 963 984 985 993 996 1003 1053 1064 1073 1131 1138 1158 1162 1163 1190 1210 1215 1237 1274 1283 1309 1320 1330 1333 1347 1362 1394 1416 1424 1428 1432 1439 1449 1452 1465 1524 2510 2872 2890 2915 2931 2932 2933 2952 2976 2983 2986 2995 3014 3024 3026 3028 3049 3104 3129", "to_the_nearest_spectators_Å": ["H10–C(l) 2.34", "H30–O(l) 2.39", "H4–O(l) 2.49"], "structure_Å": "Ir1 0.00 0.00 3.42; C2 3.03 0.77 4.92; H3 2.61 0.68 5.94; H4 3.35 -0.22 4.58; H5 3.92 1.41 5.00; C6 2.07 1.41 3.98; C7 1.75 1.01 2.67; H8 2.30 0.22 2.12; C9 0.93 2.09 2.02; H10 -0.12 1.70 1.86; C11 0.87 3.15 3.06; H12 0.31 4.08 2.93; C13 1.52 2.75 4.18; H14 1.62 3.32 5.10; C15 0.27 -1.02 5.22; H16 1.35 -1.05 5.45; C17 -0.40 0.24 5.46; H18 0.21 1.06 5.86; C19 -1.88 0.35 5.82; H20 -2.17 -0.51 6.44; H21 -2.02 1.24 6.45; C22 -2.78 0.47 4.57; H23 -2.99 1.52 4.37; H24 -3.76 -0.02 4.75; C25 -2.13 -0.13 3.34; H26 -2.45 0.30 2.38; C27 -1.60 -1.44 3.32; H28 -1.50 -1.91 2.32; C29 -1.71 -2.39 4.50; H30 -1.92 -3.40 4.15; H31 -2.56 -2.09 5.12; C32 -0.40 -2.37 5.30; H33 -0.56 -2.65 6.36; H34 0.30 -3.12 4.89; Ir(s) 1.06 2.50 -0.10; C(l) -2.10 2.94 1.71; O(l) -0.23 -4.62 2.97; O(l) 3.55 -2.12 2.98"}}, "notes": ["On the clean face, the saddle's mode hardly changes the reacting Ir–C distance, so it's mainly another motion, such as a turn, a slide or an approach to the slab.", "In RPBE the reactant lies above the free molecule at this structure, so barriers and rates from that state mean little there."], "run_times": ["a search for a fragment's layers with the learned potential PET-MAD (212 atoms): 5,103 s on 16 vCPUs (AMD EPYC).", "anneals by molecular dynamics, and relaxations with a learned potential, and not DFT (168 atoms): 141 s on one shared H100.", "relaxations with a learned potential, and not DFT (168 atoms): 1 s on one shared H100.", "rev-vdW-DF2 relaxation of a slab in our DFT code, 4 runs (168 atoms): 200 to 463 s each on 16 vCPUs (AMD EPYC, Intel Xeon).", "a run of our DFT code that needed more memory, 2 runs (168 atoms): 357 to 475 s each on 16 vCPUs (Intel Xeon).", "rev-vdW-DF2 single point on a slab in our DFT code, with a search for lower electronic states, 3 runs (168 to 202 atoms): 722 to 1,088 s each on 32 vCPUs (AMD EPYC, Intel Xeon).", "a search for a fragment's poses with the learned potential PET-MAD (184 atoms): 1,918 s on 16 vCPUs (AMD EPYC).", "a search for a step's saddles with the learned potential PET-MAD, 3 runs (184 to 202 atoms): 5,305 to 7,411 s each on 16 vCPUs (AMD EPYC, Intel Xeon).", "a search for a fragment's poses among spectators with the learned potential PET-MAD (202 atoms): 1,221 s on 16 vCPUs (Intel Xeon).", "rev-vdW-DF2 search for a saddle and its ends in our DFT code, with the learned potential PET-MAD choosing the steps, 2 runs (202 atoms): 11,332 to 15,472 s each on 16 vCPUs (Intel Xeon).", "r²SCAN+rVV10 single point on a slab in our DFT code, with a search for lower electronic states (168 atoms): 895 s on 16 vCPUs (AMD EPYC).", "optB88-vdW single point on a slab in our DFT code, with a search for lower electronic states (168 atoms): 353 s on 16 vCPUs (Intel Xeon).", "RPBE single point on a slab in our DFT code, with a search for lower electronic states (168 atoms): 244 s on 16 vCPUs (AMD EPYC).", "rev-vdW-DF2 single point on a slab in our DFT code, with a search for lower electronic states (168 atoms): 229 s on 16 vCPUs (Intel Xeon).", "r²SCAN+rVV10 single point on a slab in our DFT code, with a search for lower electronic states (202 atoms): 627 s on 32 vCPUs (Intel Xeon).", "optB88-vdW single point on a slab in our DFT code, with a search for lower electronic states (202 atoms): 219 s on 32 vCPUs (Intel Xeon).", "RPBE single point on a slab in our DFT code, with a search for lower electronic states (202 atoms): 277 s on 32 vCPUs (Intel Xeon).", "rev-vdW-DF2 force constants of an adsorbate by finite differences in our DFT code, 6 runs (202 atoms): 2,268 to 6,943 s each on 16 vCPUs (Intel Xeon)."]}